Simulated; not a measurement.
{"formula": "TiNb2C2", "space_group": "C2/c", "property": "vacancy", "of": {"defect": "Nb vacancy", "site": ["Nb", "4e", 0, 0.4308, 0.25], "charge": 0}, "method": {"name": "r²SCAN supercell, relaxed in a fixed cell", "program": "dft", "known_error": "In 25 pure metals the vacancy's energy was 0.3 eV from the measured one on average and up to 1.1 eV off; no alloy or metallic compound was checked, and of magnetic compounds only two oxides, whose O vacancies were 0.3 and 0.9 eV too high."}, "notes": ["It is in a supercell of 60 atoms that repeats every 9.4 Å.", "In the compound the chemical potential of Nb is at most its element's, and wherever it is lower, the vacancy costs less by as much.", "An element's sites are numbered in the order in which the structure lists them."], "structure": {"cell": {"a": 5.373, "b": 9.43, "c": 5.378, "beta": 109.03}, "sites": [["Ti", "4e", 0, 0.0684, 0.25], ["Nb", "4e", 0, 0.4308, 0.25], ["Nb", "4e", 0, 0.7517, 0.25], ["C", "8f", 0.2457, 0.0829, 0.0015]], "relaxed_in": "r²SCAN", "starting_structure": "a calculated one from the Alexandria database"}, "values": {"formation_energy_with_its_atom_put_in_its_element_eV": 4.41, "the_same_with_no_atom_moved_eV": 4.95, "element_as": "bcc Nb (space group Im-3m)", "change_of_net_moment_muB": 0.0}, "ground_state": {"method": "r²SCAN", "program": "dft", "energy_above_hull_meV_per_atom": 53, "magnetic_order": "none"}, "notes_on_the_results": {"notes": ["Of the sites that DFT relaxed, the cheapest is Nb1.", "Relaxing moves the nearest atoms: 4 C by 0.04 Å outwards on average.", "A learned potential (PET-OMat) gave DFT its first guesses, and found no other low minimum by pushing the atoms around this vacancy. Also relaxed: Nb2, 0.32 eV higher (its largest move is Ti's 0.07 Å). That comparison is only on the relaxation's coarser k-points."]}, "run_times": {"this_property": ["The learned potential PET-OMat, relaxations of a supercell with a vacancy (59 atoms, 2 defect positions): 28 s on 16 vCPUs (AMD EPYC).", "r²SCAN relaxation in a fixed cell, 3 runs (24 k-points): from 42 s (60 atoms, 4 steps) to 65 s (59 atoms, 5 steps) on 16 vCPUs (Intel Xeon), summing to 2.7 min.", "r²SCAN single point, 7 runs (59 atoms): from 26 s (24 k-points) to 2.6 min (180 k-points) on 16 vCPUs (Intel Xeon), summing to 7.5 min.", "r²SCAN single point, 2 runs (10 atoms): 22 s (144 k-points) and 42 s (1,080 k-points) on 4 vCPUs (Intel Xeon).", "Together these used 2.9 vCPU-hours.", "Its runs, timed or not, include those on the perfect crystal, but not any shared ones behind its element's energy."]}}